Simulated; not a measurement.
{"formula": "Ca3(PO4)2", "space_group": "R-3m", "property": "point defect", "of": {"defect": "O vacancy", "site": ["O", "18h", 0.1602, 0.8398, 0.567]}, "method": {"name": "DD-RSH-CAM supercell at one k-point, with the atoms held where r²SCAN left them after a search in PBEsol, and corrected for its size", "program": "VASP 6.6.1, with our DFT code for the band gap and the permittivities, and pydefect 0.10.1 for the correction", "known_error": "Seven anion vacancies' levels were 0.2 eV from measured ones on average."}, "notes": ["Only the nearest neighbours are listed, so longer bonds may be left out.", "In our tests on nine oxides of Zn, Cd or main-group metals, DD-RSH-CAM's gap was always wider than the measured one, by 0.7 eV on average. So this gap may be too wide, and levels may lie nearer one edge or both than is given.", "The remaining notes are on the crystal's structure and ground state.", "The measured crystal that matches it was made under high pressure, and may be only metastable at normal pressure.", "A real form can lie above another if it is made at high pressure or temperature. DFT can also misrank two forms, as r²SCAN puts rutile above anatase, and hcp Co above bcc.", "The gap in r²SCAN is typically 20 to 30% too narrow, by our tests."], "caution": "Some of these results are doubtful; see the notes after them.", "structure": {"cell": {"a": 5.245, "c": 18.638}, "sites": [["Ca", "3a", 0, 0, 0], ["Ca", "6c", 0, 0, 0.2032], ["P", "6c", 0, 0, 0.4051], ["O", "6c", 0, 0, 0.3233], ["O", "18h", 0.1602, 0.8398, 0.567]], "relaxed_in": "r²SCAN", "starting_structure": "a measured one from the Crystallography Open Database"}, "values": {"host_band_gap_eV": 9.54, "stable_charges": [2, 0], "further_charges_may_be_stable": true, "transition_levels": [{"charges": "+2/0", "above_valence_band_eV": 5.06, "below_conduction_band_eV": 4.48}]}, "ground_state": {"method": "r²SCAN", "program": "our DFT code", "energy_above_hull_meV_per_atom": 15, "magnetic_order": "none"}, "notes_on_the_results": {"notes": ["Charges from +2 to −4 were calculated, in a supercell of 78 atoms whose images lie 10.1 Å apart. There, at one mean-value k-point, away from Γ, VASP relaxed 16 defect structures with PBEsol, and then, with r²SCAN, the best at each charge that the defect held. A relaxation stops, often at its first step in the second functional, once it is predicted to gain under 4 meV more in the first or 8 meV in the second, and that gain is counted. One that runs out of steps may have up to 50 meV left. The size correction (after Kumagai and Oba) uses a static permittivity of 9 to 35 by axis. Of two sites it is on the one that is lowest at a charge of +2, by 1.42 eV in PBEsol. Its other charges were started only there, and on another site its levels may differ.", "VASP then ran DD-RSH-CAM on seven of the defect's structures and on the perfect cell, with the atoms held. Those are the states that were stable in r²SCAN or might become so, and the hybrid hasn't tested any other charge. The valence-band top is the perfect cell's highest level, moved by r²SCAN's step from its k-point to the true top, and the gap of 9.5 eV is DD-RSH-CAM's by our DFT code. DD-RSH-CAM's share of exact exchange falls from 100% at short range to 33% at long range, which is the inverse of the crystal's electronic permittivity, and is half way between at 0.3 Å.", "The study in r²SCAN has these doubts. A charge more negative than −2 would be unusual for this defect, and isn't counted. Whether a charge more negative than 0 is stable isn't known, since that turns on an energy that this method can't give. The hybrid ran only on its structures, so a level beside a charge of −4 isn't settled here either.", "As the Fermi level rises through the gap, the defect's charge seems to go from +2 to 0, then −4. (+2/0) lies 5.06 eV above the valence-band top and 4.48 eV below the conduction-band bottom. It takes more than one electron at once (negative U), and there the charge +1 lies 0.66 eV higher. (0/−4) isn't settled, and came out 7.81 eV above the valence-band top and 1.74 eV below the conduction-band bottom. It takes more than one electron at once (negative U), and there the charge −1 lies 0.78 eV higher, −2 lies 0.51 eV higher and −3 lies 0.90 eV higher.", "Counting from the valence-band top, the study from r²SCAN's energies, in HSE06's gap of 7.5 eV, has (+2/0) at 3.41 eV; (0/−4) at 6.24 eV. That puts (+2/0) 4.08 eV and (0/−4) 1.24 eV below HSE06's conduction-band bottom. Not all of that study's levels are settled.", "At a charge of +2, its nearest P (at first 1.55 Å away) moves about 0.75 Å outwards. At a charge of 0, its nearest P (at first 1.55 Å away) moves about 0.1 Å inwards. At a charge of −4, one O atom nearby moves 1.4 Å away from the site, and then has 1 P at 1.80 Å and 4 Ca at 2.28 to 2.60 Å.", "At a charge of −4, DD-RSH-CAM leaves a force of 1.7 eV/Å, net of any in the perfect cell, on an atom, so that state might gain up to some tenths of an eV by relaxing.", "At a charge of −4 the defect has more electrons than its kind usually holds. The extra electrons may be trapped on the host's atoms beside it, and no run shows whether they would be lower if trapped far away.", "The remaining notes are on the crystal's structure and ground state.", "The crystal lies 15 meV per atom above another structure of this formula, one from the Materials Project in space group R3."]}, "run_times": {"this_property": ["Our DFT code, r²SCAN DFPT permittivity and Born charges with their ground state (13 atoms, 108 k-points, further k-points of its own for the field's response): 10 s on 16 vCPUs (AMD EPYC).", "Our DFT code, RPA@r²SCAN dielectric matrix at one q-point with its ground state (13 atoms, 4 k-points, 1,328 empty bands, 150 eV screening cutoff): 24 s on 16 vCPUs (AMD EPYC).", "Our DFT code, DD-RSH-CAM single point (13 atoms, 36 k-points): 17 s on 16 vCPUs (AMD EPYC).", "Our DFT code, DD-RSH-CAM's screened stand-in single point with band energies (13 atoms, 36 k-points, bands at 1 k-point): 22 s on 16 vCPUs (Intel Xeon).", "Our DFT code, r²SCAN single point (13 atoms, 108 k-points): 6 s on 4 vCPUs (Intel Xeon).", "Our DFT code, HSE06 single point with band energies (13 atoms, 36 k-points, bands at 1 k-point): 14 s on 16 vCPUs (AMD EPYC).", "Our DFT code, r²SCAN single point with band energies (13 atoms, 196 k-points, bands at 4 k-points): 7 s on 4 vCPUs (Intel Xeon).", "Our DFT code, r²SCAN DFPT Γ-point phonons, permittivity and Born charges with their ground state (13 atoms, 108 k-points, further k-points of its own for the field's response): 18 s on 16 vCPUs (AMD EPYC).", "pydefect, finite-size charge corrections, 26 runs: 2 to 4 s each on 4 vCPUs, summing to 63 s.", "Its runs, timed or not, include those on the perfect crystal, and the semilocal search for the defect's structures."]}}